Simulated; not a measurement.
{"formula": "Dy2O3", "space_group": "C2/m", "property": "thermal expansion", "method": {"name": "the quasi-harmonic approximation to first order (Grüneisen's relation), by finite displacements in r²SCAN", "program": "Our DFT code for the forces and stresses, with our own scripts for the phonons and their sums", "known_error": "In our test of r²SCAN on 31 insulators without moments, mostly simple and all bonded in three dimensions, the mean coefficient near 300 K was typically 9% from the measured one, and nine in ten were within 20%, while the seven whose axes were compared, all uniaxial, were typically 1 × 10⁻⁶/K off along an axis and 4 at worst, which a crystal that expands more may exceed."}, "notes": ["The phonons are frozen waves at 5 special wavevectors, in supercells of up to 60 atoms, with the crystal pulled and pushed by up to 0.8%.", "The modes and the stiffness are kept as at 0 K, so above 300 K a real crystal's coefficient usually rises further than these do.", "The full quasi-harmonic approximation, which lets the crystal soften as it swells and here, as a simplification, takes each frequency as a straight line in the strain, tends to overshoot in insulators.", "The middle third of the modes may mix unlike ones, so its mean frequency may be that of none of them.", "The listed modes are at the volume of 0 K, and their Grüneisen parameters are for pressure from all sides. A single mode's is less sure than a group's, above all at a low frequency.", "Left out are defects, melting and other changes of phase, and any anharmonicity beyond the modes' shift with strain.", "A mean coefficient is over the directions, and at one temperature unless a range is named. The bulk moduli are Reuss's bound. Those at 0 and 300 K are the static lattice's at those temperatures' volumes, so they have only the softening that comes from swelling. The modes are grouped by frequency, and their Grüneisen parameters are weighted by heat capacity. Those, the thermal pressures and any compliances are at the volume of 0 K with zero-point motion, and the mean coefficient is the thermal pressure over three times the modulus there.", "Wavevectors q are in the reciprocal axes of the conventional cell.", "Our tests of these vibrations against measurement had no crystal with a partly filled 4f shell in the core.", "The remaining notes are on the crystal's structure and ground state.", "Dy is calculated as trivalent, with its 4f electrons held in the core, so their moment and levels are left out. Its PAW file is pslibrary's, regenerated with an added f projector that was set by agreement with VASP.", "The gap in r²SCAN is usually too narrow, but the 4f levels that are left out, above all Pr's and Tb's, can really lie inside a wide gap, and make the real one narrower still."], "caution": "The crystal's structure or ground state is in some doubt; see the notes after the results.", "structure": {"cell": {"a": 13.91, "b": 3.486, "c": 8.596, "beta": 100.07}, "sites": [["Dy", "4i", 0.135, 0, 0.487], ["Dy", "4i", 0.1907, 0, 0.1373], ["Dy", "4i", 0.4669, 0, 0.1869], ["O", "2a", 0, 0, 0], ["O", "4i", 0.0287, 0, 0.6564], ["O", "4i", 0.2941, 0, 0.3764], ["O", "4i", 0.3251, 0, 0.0299], ["O", "4i", 0.3721, 0, 0.7175]], "relaxed_in": "r²SCAN", "starting_structure": "a calculated one from the Open Quantum Materials Database"}, "values": {"mean_linear_expansion_at_300_K_1e-6_per_K": 7.8, "expansion_by_axis_at_300_K_1e-6_per_K": {"a": 6.4, "b": 10.1, "c": 7.5}, "principal_expansions_at_300_K_1e-6_per_K": [5.1, 8.3, 10.1], "mean_linear_expansion_by_temperature_1e-6_per_K": {"100 K": 3.5, "200 K": 6.5, "300 K": 7.8, "400 K": 8.5, "500 K": 8.8, "700 K": 9.2, "1000 K": 9.4, "1300 K": 9.4}, "mean_linear_expansion_from_300_to_1000_K_1e-6_per_K": 9.0, "fully_quasi_harmonic_expansion_at_300_K_1e-6_per_K": 8.1, "mean_gruneisen_parameter_at_300_K": 1.47, "mean_frequency_by_third_of_the_modes_cm-1": {"lowest": 112, "middle": 287, "highest": 495}, "gruneisen_parameter_by_third_of_the_modes": {"lowest": 1.2, "middle": 1.8, "highest": 1.4}, "part_of_mean_expansion_by_third_of_the_modes_1e-6_per_K": {"lowest": 2.6, "middle": 3.3, "highest": 1.9}, "thermal_pressure_at_300_K_MPa_per_K": 3.6, "zero_point_swelling_percent_of_volume": 0.62, "volume_at_300_K_Å3_per_atom": 13.82, "density_at_300_K_g_per_cm3": 8.96, "static_bulk_modulus_GPa": 158, "bulk_modulus_at_0_K_GPa": 154, "bulk_modulus_at_300_K_GPa": 152, "heat_capacity_at_constant_pressure_at_300_K_J_per_K_mol_atoms": 20.7, "specific_heat_at_300_K_J_per_g_K": 0.277, "calculated_wavevectors": [{"at": "q = (0, 0, 1/2)", "percent_of_zone": 12.5, "modes_as_cm-1_and_gruneisen_parameter": [[39, 2.1], [41, 2.3], [51, 0.3], [59, 0.5], [84, 1.5], [92, 1.0], [97, 1.6], [100, 0.1], [104, 1.4], [107, 1.5], [111, 1.2], [115, 1.2], [117, 3.4], [136, 1.0], [141, 1.8], [150, 1.5], [172, 2.81], [218, 1.54], [244, 1.19], [251, 2.88], [261, 1.18], [270, 0.96], [291, 2.96], [291, 3.23], [320, 1.88], [321, 2.64], [361, 1.62], [366, 1.57], [383, 1.39], [395, 1.72], [407, 1.57], [410, 1.31], [438, 1.64], [443, 1.48], [443, 1.76], [448, 1.44], [466, 1.07], [467, 1.3], [484, 1.44], [512, 1.11], [568, 1.09], [588, 1.24], [608, 1.21], [613, 1.22], [621, 1.12]]}, {"at": "q = (1, 0, 1/2)", "percent_of_zone": 12.5, "modes_as_cm-1_and_gruneisen_parameter": [[62, -1.3], [66, 1.9], [66, 0.8], [75, 1.3], [76, 1.3], [77, 1.3], [78, 1.9], [85, 1.7], [105, 4.1], [110, 1.6], [112, 1.3], [113, 1.4], [126, 1.4], [141, 0.7], [153, 2.1], [162, 1.1], [195, 2.49], [196, 1.4], [216, 1.59], [251, 3.1], [261, 1.51], [271, 2.7], [304, 2.65], [307, 0.84], [313, 3.14], [342, 1.59], [347, 1.79], [365, 1.59], [383, 2.0], [394, 1.56], [413, 1.19], [415, 1.38], [434, 1.52], [437, 1.63], [445, 1.74], [446, 1.36], [453, 1.52], [455, 1.26], [513, 1.31], [526, 0.96], [547, 1.24], [576, 1.05], [602, 1.15], [609, 1.11], [628, 1.3]]}, {"at": "q = (1/4, 1/4, −1/2)", "percent_of_zone": 25.0, "modes_as_cm-1_and_gruneisen_parameter": [[62, -1.0], [73, 1.5], [82, 1.0], [88, 0.6], [92, 0.4], [97, 1.3], [104, 2.6], [120, 1.4], [127, 2.0], [132, 1.7], [138, 1.6], [144, 1.4], [149, 1.2], [158, 1.1], [167, 1.1], [171, 1.83], [178, 1.92], [210, 1.64], [223, 1.39], [250, 1.69], [267, 1.02], [285, 2.37], [290, 2.22], [292, 2.4], [317, 2.32], [326, 2.27], [345, 1.58], [356, 1.76], [373, 1.54], [389, 1.49], [404, 1.69], [413, 1.5], [420, 1.56], [427, 1.44], [442, 1.46], [450, 1.52], [481, 1.17], [488, 1.49], [498, 1.25], [521, 1.15], [552, 1.2], [572, 1.15], [581, 1.17], [586, 1.17], [606, 1.28]]}, {"at": "q = (3/4, 1/4, −1/2)", "percent_of_zone": 25.0, "modes_as_cm-1_and_gruneisen_parameter": [[48, -4.4], [70, 3.1], [77, 1.7], [88, 1.7], [99, 1.2], [100, 1.8], [107, 0.9], [108, 1.5], [120, 1.2], [123, 1.1], [146, 1.3], [147, 1.5], [155, 1.5], [164, 1.5], [172, 1.35], [174, 1.42], [179, 1.63], [203, 1.59], [210, 2.07], [250, 1.81], [257, 1.61], [283, 2.03], [295, 2.09], [297, 2.47], [306, 2.3], [320, 1.88], [351, 1.67], [358, 1.76], [372, 1.61], [388, 1.48], [398, 1.52], [413, 1.65], [422, 1.56], [424, 1.42], [446, 1.41], [457, 1.43], [466, 1.36], [480, 1.43], [501, 1.39], [538, 1.18], [550, 1.11], [563, 1.04], [578, 1.18], [596, 1.16], [608, 1.34]]}, {"at": "q = (1/2, 1/2, 1/2)", "percent_of_zone": 25.0, "modes_as_cm-1_and_gruneisen_parameter": [[51, -2.9], [74, 4.5], [90, 0.6], [91, -0.3], [95, 1.3], [105, 1.6], [115, 1.6], [116, 2.3], [136, 0.9], [141, 1.4], [150, 1.6], [155, 1.6], [170, 1.65], [182, 1.5], [183, 1.8], [207, 1.29], [209, 1.27], [217, 1.13], [233, 1.47], [243, 1.0], [249, 1.35], [279, 2.74], [297, 1.96], [305, 2.18], [325, 2.22], [330, 1.65], [343, 1.89], [349, 1.69], [386, 1.31], [392, 1.15], [397, 1.93], [401, 1.74], [419, 1.5], [422, 1.21], [435, 1.38], [437, 1.5], [480, 1.61], [488, 1.45], [490, 1.16], [537, 1.17], [538, 1.22], [547, 1.15], [557, 1.21], [586, 1.28], [594, 1.23]]}]}, "measured": ["Measured on Dy2O3 (Mn2O3 type, Ia-3): Grüneisen parameter 1.214 (polycrystal, 298 K).", "Measured on Dy2O3 (Ia-3): bulk modulus 150 GPa (293 K).", "Measured on Dy2O3 (Ia-3): density 8.16 g/cm³.", "Measured on Dy2O3 (Ia-3): density 8.3 g/cm³.", "Measured on Dy2O3 (Ia-3): density 8.1 g/cm³ (X-ray density).", "Measured on Dy2O3 (Ia-3): heat capacity 116.3 J/(mol K) (298.15 K, evaluated compilation).", "Measured on Dy2O3 (Ia-3): heat capacity 116.3 J/(mol K) (298 K).", "Measured on Dy2O3 (Ia-3): heat capacity 111.8 J/(mol K) (300 K).", "Measured on Dy2O3 (Ia-3): linear thermal expansion coefficient 8.3 10⁻⁶/K (300 to 1113 K).", "Measured on Dy2O3 (Ia-3): linear thermal expansion coefficient 7.74 10⁻⁶/K.", "Measured on Dy2O3 (Ia-3): linear thermal expansion coefficient 7.5 10⁻⁶/K (293 K).", "Measured on Dy2O3 (C-form, Ia-3): linear thermal expansion coefficient 7.58 10⁻⁶/K (298 to 773 K).", "Measured on Dy2O3 (Ia-3): volume 15.01 Å³/atom (diffraction)."], "ground_state": {"method": "r²SCAN", "program": "our DFT code", "energy_above_hull_meV_per_atom": 27, "magnetic_order_without_4f_moments": "none"}, "notes_on_the_results": {"notes": ["As a check, a set that samples the zone more coarsely (2 special wavevectors, in supercells of up to 30 atoms) gives a mean coefficient of 8.0 × 10⁻⁶/K and a mean Grüneisen parameter of 1.50, both at 300 K. In one direction the two sets' coefficients differ by up to 0.7 × 10⁻⁶/K. Both sets were chosen from the lattice alone, since none of the learned potentials could guide the choice.", "In the coarser set of wavevectors, the Grüneisen parameters of the groups of modes differ by up to 0.12, and their mean frequencies by up to 4%.", "Modes with a negative Grüneisen parameter cancel 4% of what the rest adds to the mean coefficient. In the coarser set that share is 3%.", "In so low a symmetry the expansion's principal directions needn't be the cell's axes. That of the lowest coefficient lies at 40° to a, 90° to b and 60° to c, and that of the highest at 90° to a, 0° to b and 90° to c. At the rate that holds at 300 K, β changes by +0.17° for each 1000 K.", "In DFT the crystal has no imaginary mode at the wavevectors that were calculated for these numbers, at the volume that it has at rest. But in the learned potential PET-OMat, which relaxes the structure in place of DFT, the crystal has an imaginary mode of 31i cm⁻¹ at rest or under a slight strain. None of the distortions that DFT tried, which a separate search in learned potentials chose and which were frozen in with nothing relaxed, lowers its energy by as much as 0.3 meV per atom. If it has a very soft mode after all, so few wavevectors miss what that adds.", "The expansion and the heat capacity lack the part of the 4f electrons that are held in the core.", "A separate calculation of its harmonic spectrum, by frozen waves, found no imaginary mode at its own wavevectors.", "The remaining notes are on the crystal's structure and ground state.", "The crystal lies 27 meV per atom above another structure of this formula, one from the Materials Project in space group Ia-3."]}, "run_times": {"this_property": ["The learned potential PET-OMat, relaxation, and quasi-harmonic phonons in supercells (15-atom unit cell): 5.5 min on 4 vCPUs (AMD EPYC).", "The learned potential PET-OMat, search for soft phonons and shears in small supercells, with nothing relaxed (15-atom unit cell, 6 irreducible q-points): 39 s on 4 vCPUs (AMD EPYC).", "The learned potential PET-MAD, search for soft phonons and shears in small supercells, with nothing relaxed (15-atom unit cell, 6 irreducible q-points): 53 s on 4 vCPUs (AMD EPYC).", "Our DFT code, r²SCAN single point, 829 runs: from 8 s (30 atoms, 24 k-points) to 27 s (60 atoms, 12 k-points) on 16 vCPUs (AMD EPYC), summing to 3.7 h.", "Our DFT code, r²SCAN single point, 60 runs (15 atoms, 120 k-points): 13 to 25 s each on 4 vCPUs (AMD EPYC), summing to 18 min.", "Together these used 61 vCPU-hours."]}}